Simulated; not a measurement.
{"formula": "AgBiS2", "space_group": "I4_1/amd", "property": "electric field gradients and quadrupole couplings", "method": {"name": "r²SCAN", "program": "dft", "known_error": "In our tests on 74 crystals, 83 quadrupole couplings of various elements lay typically 10% from the measured ones, and within 25% four times in five, though small ones can be far off."}, "notes": ["The gradients are for atoms at rest. Vzz is the tensor's principal value of largest size. A coupling is the size of eQVzz/h, for the isotope's tabulated quadrupole moment Q (Stone, IAEA, INDC(NDS)-0833, 2021, and for Bi arXiv:2503.19488). The gradients are calculated with harder PAW data than usual, which can change the gradients at elements other than Bi by about a tenth.", "Spin–orbit coupling is left out, which can move the gradients at and beside Bi. In our tests it moved some heavy elements' by next to nothing, and Bi's in Bi₂Se₃ by over half.", "The remaining notes are on the crystal's structure and ground state.", "r²SCAN puts Cu's and Ag's filled d levels too high, so such a compound's gap is typically 0.6 to 1.1 eV too narrow, and can close.", "With spin–orbit coupling a gap in r²SCAN is usually too narrow, so it needn't be nearer the real one than the gap without."], "caution": "The crystal's structure or ground state is in some doubt; see the notes after the results.", "values": {"sites": {"Ag": {"Vzz_1e21_V_per_m2": 4.91, "asymmetry": 0.0}, "Bi": {"Vzz_1e21_V_per_m2": -7.77, "asymmetry": 0.0, "Vzz_axis": "along c (towards a neighbouring S)", "isotope": "209Bi", "quadrupole_coupling_size_MHz": 79.3, "highest_NQR_line_MHz": 13.2}, "S": {"Vzz_1e21_V_per_m2": 5.59, "asymmetry": 0.66, "isotope": "33S", "quadrupole_coupling_size_MHz": 9.39, "highest_NQR_line_MHz": 5.02}}}, "structure": {"origin_choice": 2, "cell": {"a": 5.587, "c": 11.523}, "sites": [["Ag", "4a", 0, 0.75, 0.125], ["Bi", "4b", 0, 0.25, 0.375], ["S", "8e", 0, 0.25, 0.1296]], "relaxed_in": "r²SCAN", "starting_structure": "a calculated one from the Alexandria database"}, "ground_state": {"method": "r²SCAN", "program": "dft", "energy_above_hull_meV_per_atom": 41, "magnetic_order": "none"}, "notes_on_the_results": {"notes": ["By Löwdin's projections, Bi's p orbital along the axis of Vzz holds 0.74 electrons, and the two across it 0.71 each on average. These counts move charge from anions to cations, so they compare only between sites with like neighbours, and to about 0.03 electron. In our tests an imbalance of under 0.2 electron followed the gradient poorly.", "The remaining notes are on the crystal's structure and ground state.", "The crystal lies 41 meV per atom above another structure of this formula, one from our own calculations in space group P3_121.", "Another structure of this formula, one from the Materials Project in space group R-3m, lies 32 meV per atom below the crystal.", "Spin–orbit coupling takes the ground state's density of states at the Fermi level from 0.00 to 0.03 per eV per atom."]}, "run_times": {"this_property": ["r²SCAN single point with electric field gradients (8 atoms, 200 k-points, 800 eV cutoff): 26 s on 4 vCPUs (Intel Xeon).", "r²SCAN single point (8 atoms, 200 k-points): 17 s on 4 vCPUs (Intel Xeon).", "Together these used 2.9 vCPU-minutes."]}}